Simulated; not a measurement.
{"series": "Knocking Mo, kicked with any ligands of its own, off bare Mo(100), along the normal, after a modification (6 in the cell, or 7.6 per nm²)", "what_changes": "the modifier, and with it the site", "about": "These values are gathered from the members' own records, and the series may have further members that aren't given here. A pair of members is compared in the methods that have both. The methods disagree on it if two put it in opposite orders, each by more than any stated margin, and it's otherwise too close to tell if one is within that margin. Signs are counted likewise. A percentage is null where the mean size is within the margin. Agreement between methods doesn't show that they're right.", "quantities": [{"quantity": "the least kick that takes it off, in eV", "methods_and_checks": ["Molecular dynamics in r²SCAN in VASP, on few k-points, with each threshold found to within 3%. Where surfaces are compared, each has one site, chosen for its few bonds to the host, and beside a foreign atom if any is. It needn't be the easiest site. A group's atoms all get the same velocity, and the threshold for a recoil of just one of them could be quite different. A sample was searched again in other functionals. Three thresholds in r²SCAN were checked against electron-beam damage. A threshold's largest part is the energy to free an atom, which was checked by 24 elements' cohesive energies, without zero-point or spin–orbit terms. In r²SCAN those are a mean of 0.36 eV (6%) off, and the differences between elements 0.51 eV (25%), of which 94% have the right sign. The three thresholds meet the marks that were set beforehand, but those differences miss theirs, of 20%, so a comparison between elemental solids is rough."], "members": [{"member": "added N: Mo from atom 50, with 13 bonds to Mo and N", "r²SCAN": 7.65}, {"member": "added S: Mo from atom 49, with 13 bonds to Mo and S", "note": "It probably has to squeeze past another atom.", "r²SCAN": 8.21}]}, {"quantity": "the frozen removal energy, in eV", "methods_and_checks": ["In VASP, on few k-points. The energy to take the kicked atoms far away with every atom frozen, theirs and the slab's, as single points on the r²SCAN structure. The slab and the free atoms are each neutral, and each the lowest that a few starting spins led to. The other methods start from r²SCAN's electronic states, and only rVV10 has long-range dispersion. Nothing relaxes, so it's more than a desorption energy. It can't be measured."], "members": [{"member": "added N: Mo from atom 50, with 13 bonds to Mo and N", "r²SCAN": 7.53, "r²SCAN+rVV10": 7.93, "PBEsol": 9.23, "RPBE": 7.12}, {"member": "added S: Mo from atom 49, with 13 bonds to Mo and S", "r²SCAN": 6.79, "r²SCAN+rVV10": 7.2, "PBEsol": 8.67, "RPBE": 6.62}], "agreement": {"margin": 0.1, "all methods": {"on_each_member's_sign": {"agree": 2, "disagree": 0}, "on_each_pair's_order": {"agree": 1, "disagree": 0}}, "r²SCAN+rVV10 against r²SCAN": {"on_each_member's_sign": {"agree": 2, "disagree": 0}, "on_each_pair's_order": {"agree": 1, "disagree": 0}, "mean_difference": 0.405, "mean_absolute_difference_as_percent_of_the_mean_size": 5.7, "mean_absolute_difference_in_changes_between_members_as_percent_of_their_mean_size": 1.4}, "PBEsol against r²SCAN": {"on_each_member's_sign": {"agree": 2, "disagree": 0}, "on_each_pair's_order": {"agree": 1, "disagree": 0}, "mean_difference": 1.79, "mean_absolute_difference_as_percent_of_the_mean_size": 25.0, "mean_absolute_difference_in_changes_between_members_as_percent_of_their_mean_size": 24.3}, "RPBE against r²SCAN": {"on_each_member's_sign": {"agree": 2, "disagree": 0}, "on_each_pair's_order": {"agree": 1, "disagree": 0}, "mean_difference": -0.29, "mean_absolute_difference_as_percent_of_the_mean_size": 4.1, "mean_absolute_difference_in_changes_between_members_as_percent_of_their_mean_size": 32.4}}}]}